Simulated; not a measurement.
{"formula": "NiPt", "space_group": "I4/mmm", "property": "optical response and colour of a metal", "method": {"name": "r²SCAN", "program": "dft", "known_error": "In our tests on 21 metals, its reflectance near 633 nm missed the measured one by 4 percentage points in the median, but by 19 to 28 in copper, TiN and AuAl₂, and in an earlier test by 38 in VN."}, "notes": ["The spectrum is that of independent particles, without local fields or spin–orbit coupling. The free electrons' damping isn't calculated, but taken as 0.1 eV. The transitions between bands are smeared by 0.1 eV, and their lifetimes, which would smooth peaks and dips, are left out.", "A reflectance is a flat surface's at normal incidence, and the colour is that of its mirror reflection in daylight. They and ε are means over polarisations. The film is free-standing and has that mean ε, and the sunlight is AM1.5G. The sphere is far smaller than the wavelength, and a value for a range is a mean over photon energy.", "These are the figures of the magnetic order that is given, and can change much with that order. The plasma energy and colour can be far off if the moments are false.", "The lowest plasmon is taken as the first energy at which ε₁ rises through zero with an ε₂ under 2, or under 5 if that zero is sharp.", "The remaining notes are on the crystal's structure and ground state.", "r²SCAN can give a metal moments that are too large, or that the real one lacks, and can choose the wrong order."], "caution": "The crystal's structure or ground state is in some doubt; see the notes after the results.", "values": {"unscreened_plasma_energy_of_free_electrons_eV": 5.53, "least_unscreened_plasma_energy_over_polarisations_eV": 4.84, "polarisation_of_plasmon_and_onset": "across c", "lowest_plasmon_eV": null, "interband_onset_eV": null, "reflectance_percent": {"450 nm": 66, "550 nm": 69, "633 nm": 74, "650 nm": 74}, "permittivity_at_633_nm": {"ε1": -19, "ε2": 22}, "interband_ε2": {"0.5 eV": 141, "0.75 eV": 74, "1 eV": 48, "1.25 eV": 38, "1.5 eV": 33, "2 eV": 20, "3 eV": 11, "5 eV": 5.1}, "plasmonic_quality_−ε1/ε2_at_633_nm": 0.86, "colour_CIELAB": {"L*": 87, "a*": 1, "b*": 3, "C*": 4}, "sunlight_absorbed_by_an_opaque_piece_percent": 25, "daylight_through_a_10_nm_film_percent": 20, "width_of_hyperbolic_range_eV": 0.0, "absorption_of_a_small_sphere_in_water_um2_per_um3": {"400 to 700 nm": 14, "700 to 1350 nm": 2.8}, "mean_interband_ε2_from_800_to_2500_nm": 60}, "structure": {"cell": {"a": 3.774, "c": 14.761}, "sites": [["Ni", "4d", 0, 0.5, 0.25], ["Ni", "4e", 0, 0, 0.1337], ["Pt", "4c", 0, 0.5, 0], ["Pt", "4e", 0, 0, 0.3639]], "relaxed_in": "r²SCAN", "starting_structure": "a calculated one from the Alexandria database"}, "ground_state": {"method": "r²SCAN", "program": "dft", "energy_above_hull_meV_per_atom": 51, "magnetic_order": "ferromagnetic"}, "notes_on_the_results": {"notes": ["The DFT code found the electrons' ground state again for the spectrum, with its own PAW datasets, at the structure that an earlier build had relaxed. The spectrum's ε₁ includes, at each photon energy, the part from the empty bands above those that are summed, and from the atoms' cores where their datasets allow that.", "The free electrons' plasma energy is 5.53 eV (5.8 across c and 4.8 along c). The plasmon is given for light polarised across c, where the crystal conducts best. That polarisation's ε₁ first rises through zero at 6.27 eV, but with an ε₂ of 4.3 that is too damped to count as a plasmon. With such a loss a zero counts only if its width is under a fifth of its energy, and this one's width is more than that energy. That polarisation has no plasmon up to 24 eV.", "For light polarised across c, the ε₂ of the transitions between bands is already over 1 at 0.3 eV, the lowest energy that is looked at, so no onset is given.", "At 633 nm, depending on the polarisation, it reflects 75% across c and 72% along c, a contrast of 3 points.", "The absorption of a small sphere of it in water has no strong, clear peak between 0.5 and 5 eV, but rises to 101 μm² per μm³ by 5 eV. The sphere's plasmon needs ε₁ near −3.5 and a small ε₂.", "From 6.48 eV to 6.58 eV, ε₁ is negative for one polarisation and positive for another, and that is the widest of several such stretches. But to count as hyperbolic it has to be larger in size than ε₂ in both, and no such range is 0.05 eV wide. Within that stretch it comes nearest at 6.54 eV, where ε is −0.07 + 4.3i across c and 0.09 + 4.3i along c.", "The remaining notes are on the crystal's structure and ground state.", "The crystal lies 51 meV per atom above another structure of this formula, one from the Materials Project in space group P4/mmm."]}, "run_times": {"this_property": ["r²SCAN single point with independent-particle optics (8 atoms, 972 k-points, 77 empty bands, k·p interpolation between 486 of the k-points, spin-polarised): 47 s on 16 vCPUs (Intel Xeon)."]}}